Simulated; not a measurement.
{"formula": "Ca2Mg5Si8O22(OH)2", "space_group": "C2/m", "property": "the electronic and static permittivities, Born charges and optical vibrations at Γ", "method": {"name": "the dielectric response, starting from the crystal as relaxed in r²SCAN+D4", "program": "our DFT code", "run_in": "r²SCAN+D4", "as_run": ["Our DFT code calculated the response to a field by perturbation theory in r²SCAN, and the vibrations at Γ from displacements in r²SCAN+D4, for the relaxed crystal."], "by_quantity": ["birefringence: r²SCAN, of the electrons alone, at long wavelengths; in size", "electronic permittivity: r²SCAN", "refractive index: r²SCAN, of the electrons alone, at long wavelengths"], "in_general": "Perturbation theory gives the electronic permittivity and, except in most magnets, the Born charges. Where it can't take the ground state's functional, another stands in. Harmonic vibrations give the ions' part. Against measurements, r²SCAN's electronic permittivity was typically 5% off (HSE06's 2%), at worst 31% high or 66% low, and the top frequency 3%. Across 120 crystals, r²SCAN's static permittivity was typically 4% off below 20, and 21% above. Our DFT code gives the electrons' response and force constants. A repeat uses VASP. Our own scripts take slopes where runs give only forces or Berry phases, impose symmetry and sum rules, find the modes, and apply Gonze and Lee's formulas."}, "notes": ["Our DFT code calculated the response to a field by perturbation theory in r²SCAN, and the vibrations at Γ from displacements in r²SCAN+D4, for the relaxed crystal."], "structure": {"cell": {"a": 9.798, "b": 17.985, "c": 5.265, "beta": 104.83}, "sites": [["Ca", "4g", 0, 0.2777, 0], ["Mg", "2c", 0, 0, 0.5], ["Mg", "4g", 0, 0.0876, 0], ["Mg", "4h", 0, 0.1759, 0.5], ["H", "4i", 0.2124, 0, 0.2669], ["Si", "8j", 0.2114, 0.3284, 0.6952], ["Si", "8j", 0.2188, 0.4158, 0.2024], ["O", "4i", 0.1111, 0, 0.2162], ["O", "4i", 0.3393, 0, 0.7895], ["O", "8j", 0.112, 0.0858, 0.718], ["O", "8j", 0.1183, 0.1712, 0.2242], ["O", "8j", 0.1349, 0.2512, 0.7093], ["O", "8j", 0.1523, 0.3645, 0.3976], ["O", "8j", 0.1551, 0.382, 0.9079]], "relaxed_in": "r²SCAN+D4", "starting_structure": "a measured one from the Crystallography Open Database"}, "values": {"electronic_permittivity": "2.64 (in r²SCAN)", "static_permittivity": 6.5, "refractive_index": "1.624 (in r²SCAN)", "birefringence": "0.03 (in r²SCAN)", "lowest_optical_vibration_at_Γ_in_cm⁻¹": 87, "highest_vibration_at_Γ_without_the_longitudinal_shift_in_cm⁻¹": 3837, "highest_vibration_at_Γ_with_the_longitudinal_shift_in_cm⁻¹": 3838}, "notes_on_the_results": {"notes": ["Electronic permittivity ε∞, with the ions held: 2.64 along b, and from 2.59 to 2.69 in the plane of a and c, with a mean of 2.64. Well below the gap and above the vibrations, the mean gives a refractive index of 1.624, and the birefringence is 0.030.", "Born charges in e, as means over directions, with their range over an element's sites: Ca +2.40, Mg +2.03 to +2.09, H +0.38, Si +3.12 to +3.25, O −1.78 to −1.37.", "Static permittivity, with the ions free and the cell held: 6.26 along b, and from 6.04 to 7.21 in the plane of a and c, with a mean of 6.50. Of the 3.87 that the ions add to the mean, 0.67 comes from the vibration at 454 cm⁻¹ (kinetic energy 66% O, 21% Si and 11% Mg), 0.52 from that at 141 cm⁻¹ (73% Ca and 19% O) and 0.46 from that at 461 cm⁻¹ (65% O, 22% Si and 12% Mg). The polar vibrations' mean frequency, weighted by what each adds and taken over inverse squares, is 274 cm⁻¹.", "Optical vibrations at Γ, without the longitudinal shift, run from 87 to 3837 cm⁻¹, and number 120. The lowest one's kinetic energy is 44% O, 29% Si and 24% Ca, and the highest one's 94% H. With the field that a long polar wave brings, the highest frequency in any direction is 3838 cm⁻¹."]}, "run_times": {"this_calculation": ["Our DFT code, r²SCAN+D4 finite-difference Γ-point phonons with their ground state (41 atoms, 24 k-points): 14 min on 16 vCPUs (Intel Xeon).", "Our DFT code, r²SCAN DFPT permittivity and Born charges with their ground state (41 atoms, 24 k-points, further k-points of its own for the field's response): 24 s on 16 vCPUs (AMD EPYC).", "Together these used 3.8 vCPU-hours."]}}